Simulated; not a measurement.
{"film": "amorphous SiOCN with 11% H", "guest": "Pt", "method": "Plane-wave PAW DFT in our DFT code, at Γ, in fixed periodic cells with one added atom of the guest. Many starts were proposed by a learned potential, and r²SCAN found every structure here, with a cutoff of 330 eV, coarse grids and a held total spin. Energies are single points at those structures, with a free spin and the program's search for lower electronic states, in r²SCAN, r²SCAN+rVV10 and PBEsol at 570 eV, and in HSE06 and DD-PBE0 at 510 eV. (The cutoffs are smooth, and the program's warnings quote their upper ends, 10% higher.) Another method may prefer another site, spin or path than r²SCAN's. DD-PBE0 is PBE0 with 1/ε∞ of exact exchange, here 0.36. A full shell with a wide gap was tested for a magnetic state only in r²SCAN. There is no spin–orbit coupling, and no thermal or zero-point term. A cell's highest filled and lowest empty Kohn–Sham levels are given where they lie at the guest, shifted for its images, which can put them outside the gap.", "cells": "The film is modelled by 5 periodic cells, with no surface, which were chosen from 12 for a low energy and a wide gap. Each was built from chosen groups, with no dangling bond, by Wooten, Winer and Weaire's bond switching on our own rough springs, at a chosen 2.25 g/cm³, so its chemistry is assumed, and a deposited film has more defects. The learned potential PET-MAD-S 1.6 then relaxed each, with or without a brief anneal, and kept whichever of 40 or more local disturbances lowered it, and r²SCAN+rVV10 relaxed it to zero stress. This record uses 3 of them.", "check_against_measurements": "We found no measured energy of solution or charge level to check these against. Ten ions' bonds in silica, two silicate glasses and As₂Se₃ were a mean of 3.7% from those in X-ray absorption, and mostly too long, which missed our mark of 3%. The measured ions have compensating charges nearby, which these lack, and six are in a glass of another composition.", "known_errors": "Cells scatter by a median 0.14 eV, and in 10 trials another seed's first search moved the stablest energy by a mean of 0.15 eV (each about 6% of a typical one), and at worst by 0.65 eV. In cells four times as large, 9 energies at charge +1 moved by a mean of 0.02 eV (about 1%), 16 at +2 by 0.10 eV (2%), and 10 at higher charges by 0.25 eV (5%), and at worst by 0.53 eV. About a tenth of charged sites have a potential that is centred away from the guest, and can be further off. VASP's r²SCAN, at the same structures, differed from 21 energies of solution by a mean of 0.04 eV (1.5%). A search twice as hard found a site over 0.1 eV lower for 16 of 81 charges, and ended that much higher for 3. Real films have rarer and deeper sites, and other defects, than a few small cells do, and their density may differ.", "film_alone": {"atoms_in_a_cell": {"Si": 40, "O": 40, "N": 18, "C": 10, "H": 14}, "density_g_per_cm3": 2.35, "r²SCAN_permittivity_at_Γ_as_a_median_of_three_cells": {"static": 4.79, "optical": 2.75}, "gap_at_Γ_eV": {"r²SCAN": 4.75, "r²SCAN+rVV10": 4.66, "PBEsol": 4.15, "HSE06": 5.63, "DD-PBE0": 7.36}}, "definitions": "An energy of solution is that of moving one atom from its own crystal (fcc Pt, relaxed in each semilocal method on a dense mesh), or from the vacuum, to the lowest site found in a cell. Any electrons go to or from the middle of that method's gap. A real contact sets another Fermi level, and each eV higher adds the charge × 1 eV, so a negative energy needn't mean that the metal dissolves. A charge is the whole cell's, and needn't be the guest's oxidation state. Its images are corrected by Kumagai and Oba's scheme. Charges from −1 to +3 were tried. A learned potential relaxed over 100 starts in a cell, in its voids and its bonds, and at each charge r²SCAN relaxed the lowest few and some others. In cell 2 r²SCAN also started from low sites found there for Ru. The guest replaces no atom, so a slow reaction with the film could end lower. A charge has values only if r²SCAN leaves no loose electron, hole or spin in the film in at least half of the cells, though the film's own bonds may take up or give a pair of electrons. A level under 0 or over the gap lies in a band. Two of the film's atoms count as bonded up to 0.33 Å over their covalent radii's sum, unless both are Si, Ge, B or P and they share two or more N, O or C neighbours. A bond is listed as broken or made only if their distance also changes by over 0.5 Å, and a metal's contacts with metals, Si or Ge aren't listed.", "stablest_charge_at_mid-gap": {"r²SCAN": "0", "r²SCAN+rVV10": "0", "PBEsol": "0", "HSE06": "0", "DD-PBE0": "0"}, "its_mean_energy_of_solution_eV": {"from_its_crystal": {"r²SCAN": 1.18, "r²SCAN+rVV10": 1.23, "PBEsol": 1.38}, "from_the_free_atom": {"r²SCAN": -4.48, "r²SCAN+rVV10": -4.88, "PBEsol": -5.03, "HSE06": -3.78, "DD-PBE0": -3.65}}, "references'_moments_μB": {"the_free_atom": 2.0}, "mean_charge_levels_over_the_valence_edge_eV": {"r²SCAN": {"+2/+1": 0.14, "+1/0": 0.43, "0/−1": 3.64}, "r²SCAN+rVV10": {"+2/+1": 0.14, "+1/0": 0.44, "0/−1": 3.62}, "PBEsol": {"+2/0": 0.16, "0/−1": 3.48}, "HSE06": {"+2/+1": 0.81, "+1/0": 1.05, "0/−1": 4.43}, "DD-PBE0": {"+2/+1": 1.7, "+1/0": 2.02, "0/−1": 5.43}}, "methods_agree_on": {"the_stablest_charge": true, "the_sign_from_its_crystal": true, "the_sign_from_the_free_atom": true}, "by_charge": {"−1": {"mean_from_its_crystal_eV": {"r²SCAN": 2.45, "r²SCAN+rVV10": 2.51, "PBEsol": 2.79}, "mean_from_the_free_atom_eV": {"r²SCAN": -3.22, "r²SCAN+rVV10": -3.6, "PBEsol": -3.62, "HSE06": -2.17, "DD-PBE0": -1.89}, "r²SCAN_lowest_sites": {"cell 1": {"from_its_crystal_eV": 2.93, "charge_correction_in_that_eV": 0.36, "film's_bonds_changed": {"broken": {"Si–C": 1, "N–H": 1}}, "neighbours_Å": "H 1.56, N 2.08, Si 2.19", "guest's_Bader_charge_e": -0.66, "cell's_moment_μB": 1.0, "guest's_Hirshfeld_moment_μB": 0.01, "highest_filled_level": {"over_the_film's_valence_edge_eV": 1.99, "share_on_the_guest": 0.71}, "atoms_within_3.6_Å_of_the_guest_xyz": "H 0.24 -1.18 -0.99; N -0.72 1.64 1.06; Si 1.94 -0.84 0.58; H 1.11 2.60 -0.81; H -0.13 -2.53 1.61; N 1.73 2.09 -1.42; H -1.21 -0.56 2.81; Si -0.34 1.54 2.72; O 1.98 -1.01 2.25; O 2.13 -2.39 0.02; Si -1.67 2.76 0.28; N 3.40 0.14 0.21"}, "cell 2": {"from_its_crystal_eV": 2.87, "charge_correction_in_that_eV": 0.35, "film's_bonds_changed": {"broken": {"Si–C": 3}, "made": {"Si–Si": 1, "C–C": 1}}, "neighbours_Å": "Si 2.17, C 2.18, O 2.36, Si 2.59, Si 2.63", "cell's_moment_μB": 1.0, "guest's_Hirshfeld_moment_μB": 0.47, "highest_filled_level": {"over_the_film's_valence_edge_eV": 3.52, "share_on_the_guest": 0.39}, "lowest_empty_level": {"over_the_film's_valence_edge_eV": 4.73, "share_on_the_guest": 0.39}, "atoms_within_3.6_Å_of_the_guest_xyz": "Si 0.31 -2.10 0.42; C 0.55 0.23 -2.10; O -0.28 2.32 0.30; Si -1.31 0.23 -2.22; Si 1.35 2.26 -0.15; C 1.40 1.57 -1.90; O 2.23 1.53 1.05; O -2.37 -0.85 -1.57; O 0.98 -2.12 1.94; N -1.37 -2.72 0.35; O -1.88 1.69 -1.78; Si -1.40 2.88 -0.80; Si -2.03 -2.39 -1.21; N 1.23 -3.22 -0.59; H 1.40 1.24 2.97"}, "cell 3": {"from_its_crystal_eV": 1.54, "charge_correction_in_that_eV": 0.39, "film's_bonds_changed": {"broken": {"Si–C": 1}}, "neighbours_Å": "C 2.07, O 2.16, Si 2.22", "guest's_Bader_charge_e": -0.8, "cell's_moment_μB": 1.0, "guest's_Hirshfeld_moment_μB": 0.33, "highest_filled_level": {"over_the_film's_valence_edge_eV": 3.12, "share_on_the_guest": 0.32}, "lowest_empty_level": {"over_the_film's_valence_edge_eV": 4.36, "share_on_the_guest": 0.32}, "atoms_within_3.6_Å_of_the_guest_xyz": "C 0.60 -0.21 1.97; O -1.61 1.32 0.57; Si 1.81 -0.87 -0.95; H 0.15 -1.15 2.31; Si -2.53 0.32 -0.48; H 1.68 -0.33 2.06; N 2.37 0.40 -2.02; Si 0.15 1.19 3.06; O -3.14 -0.72 0.69; O 3.20 -0.99 -0.01; O 1.70 -2.22 -1.92"}}}, "0": {"mean_from_its_crystal_eV": {"r²SCAN": 1.18, "r²SCAN+rVV10": 1.23, "PBEsol": 1.38}, "mean_from_the_free_atom_eV": {"r²SCAN": -4.48, "r²SCAN+rVV10": -4.88, "PBEsol": -5.03, "HSE06": -3.78, "DD-PBE0": -3.65}, "r²SCAN_lowest_sites": {"cell 1": {"from_its_crystal_eV": 1.51, "film's_bonds_changed": {"broken": {"Si–C": 1}}, "neighbours_Å": "C 2.01, O 2.15, Si 2.18", "guest's_Bader_charge_e": -0.63, "cell's_moment_μB": 0, "highest_filled_level": {"over_the_film's_valence_edge_eV": 0.49, "share_on_the_guest": 0.66}, "lowest_empty_level": {"over_the_film's_valence_edge_eV": 4.29, "share_on_the_guest": 0.35}, "atoms_within_3.6_Å_of_the_guest_xyz": "C -1.15 -1.01 -1.30; O 1.47 1.56 0.03; Si -0.41 -1.59 1.45; H -2.03 -0.39 -1.49; Si 0.23 -0.92 -2.52; O 0.92 0.63 -2.49; H -1.45 -2.03 -1.11; Si 2.15 1.13 -1.54; H -2.10 2.10 0.72; O -1.49 -1.03 2.48; N 1.09 -1.93 2.33; O 1.35 -2.06 -2.20; O -1.01 -3.06 0.99; O 3.17 -0.11 1.30; Si 2.61 -1.64 1.60; Si 1.81 2.72 1.24; O 2.57 -2.39 0.17"}, "cell 2": {"from_its_crystal_eV": 1.69, "film's_bonds_changed": {"broken": {"Si–C": 3}, "made": {"Si–Si": 1, "C–C": 1}}, "neighbours_Å": "C 2.02, Si 2.18, O 2.40, Si 2.67", "cell's_moment_μB": 0, "highest_filled_level": {"over_the_film's_valence_edge_eV": 0.63, "share_on_the_guest": 0.43}, "lowest_empty_level": {"over_the_film's_valence_edge_eV": 3.39, "share_on_the_guest": 0.4}, "atoms_within_3.6_Å_of_the_guest_xyz": "C 0.43 0.26 -1.95; Si 0.23 -2.12 0.44; O -0.37 2.34 0.40; Si -1.46 0.29 -2.15; Si 1.25 2.36 -0.06; C 1.28 1.60 -1.80; O 2.07 1.55 1.12; O 0.82 -1.89 1.97; O -2.48 -0.80 -1.47; N -1.46 -2.64 0.43; O -1.99 1.74 -1.67; Si -1.50 2.92 -0.69; Si -2.14 -2.35 -1.14; N 1.15 -3.21 -0.53; O 3.47 0.20 -0.59; O -0.93 -2.67 -2.21"}, "cell 3": {"from_its_crystal_eV": 0.34, "film's_bonds_changed": {"broken": {"Si–C": 1}}, "neighbours_Å": "C 2.03, Si 2.23, N 2.50", "guest's_Bader_charge_e": -0.55, "cell's_moment_μB": 0, "highest_filled_level": {"over_the_film's_valence_edge_eV": 0.86, "share_on_the_guest": 0.82}, "lowest_empty_level": {"over_the_film's_valence_edge_eV": 4.4, "share_on_the_guest": 0.37}, "atoms_within_3.6_Å_of_the_guest_xyz": "C -1.14 -0.57 -1.58; Si -1.53 1.33 0.94; N 1.71 0.17 1.82; H -1.66 -1.48 -1.27; H -1.90 0.16 -1.85; O 1.46 -1.12 -2.21; O -1.63 0.72 2.50; Si 0.01 -0.86 -2.98; O -1.13 2.92 0.64; N 3.21 0.30 -0.47; Si 3.05 -0.60 0.97; O -0.11 -1.43 3.09; O 0.85 2.72 2.04; O -3.09 1.61 0.53; Si 2.89 -0.39 -1.99; Si 2.18 1.85 2.13; O 2.76 -2.17 0.67"}}}, "+1": {"mean_from_its_crystal_eV": {"r²SCAN": 3.13, "r²SCAN+rVV10": 3.12, "PBEsol": 3.3}, "mean_from_the_free_atom_eV": {"r²SCAN": -2.54, "r²SCAN+rVV10": -2.99, "PBEsol": -3.11, "HSE06": -2.01, "DD-PBE0": -1.99}, "r²SCAN_lowest_sites": {"cell 1": {"from_its_crystal_eV": 3.6, "charge_correction_in_that_eV": 0.3, "film's_bonds_changed": {"broken": {"Si–C": 1}}, "neighbours_Å": "C 2.05, Si 2.29, O 2.38, N 2.45", "guest's_Bader_charge_e": -0.05, "cell's_moment_μB": 1.0, "guest's_Hirshfeld_moment_μB": 0.73, "lowest_empty_level": {"over_the_film's_valence_edge_eV": 0.4, "share_on_the_guest": 0.68}, "atoms_within_3.6_Å_of_the_guest_xyz": "C 1.76 -0.24 1.03; Si 1.18 0.63 -1.86; O -0.57 2.17 0.80; N -2.04 0.67 -1.17; H 1.56 -0.97 1.82; H 2.54 -0.66 0.39; H -2.22 -0.06 -1.87; C 0.37 2.28 -1.83; Si 0.54 3.03 -0.09; O 0.91 -0.54 -2.96; Si 2.25 1.37 1.83; O -1.65 -2.80 -0.46; Si -3.28 0.41 0.11; Si -1.50 2.18 -2.08; H -1.41 -1.34 2.83; H -0.37 -2.63 2.22; O -3.22 -1.12 0.63; O -2.93 1.42 1.34; O 2.75 1.02 -1.97; Si -1.83 2.47 1.84"}, "cell 2": {"from_its_crystal_eV": 3.23, "charge_correction_in_that_eV": 0.31, "film's_bonds_changed": {"broken": {"Si–C": 3}, "made": {"Si–O": 1, "C–C": 1}}, "neighbours_Å": "C 2.02, Si 2.25, O 2.29, Si 2.31, N 2.51", "guest's_Bader_charge_e": -0.67, "cell's_moment_μB": 1.0, "atoms_within_3.6_Å_of_the_guest_xyz": "C -0.47 0.91 -1.74; Si -0.08 2.23 0.32; O -0.02 -0.96 2.08; Si -0.83 -1.92 0.99; N 0.20 -2.49 -0.27; H 2.49 -1.09 -0.49; C 0.31 2.33 -1.51; O 2.63 1.10 -0.29; O 1.16 2.50 1.37; Si 0.51 0.16 -3.12; Si -0.36 -2.51 -1.93; Si -2.34 1.02 -1.92; N -2.53 -1.87 0.74; Si 2.53 1.56 1.26; Si 2.13 1.83 -1.67; O 2.34 0.30 2.27; O -1.87 -1.94 -1.92; Si 1.04 -0.21 3.15; O -1.44 2.99 0.76; N 0.60 -1.57 -3.02; O -3.31 -0.01 -1.12; O 2.06 0.68 -2.82; Si -3.09 -1.58 -0.87"}, "cell 3": {"from_its_crystal_eV": 2.55, "charge_correction_in_that_eV": 0.28, "film's_bonds_changed": {"broken": {"Si–C": 1}}, "neighbours_Å": "C 2.04, Si 2.23, O 2.25, N 2.47", "guest's_Bader_charge_e": -0.15, "cell's_moment_μB": 1.0, "guest's_Hirshfeld_moment_μB": 0.56, "lowest_empty_level": {"over_the_film's_valence_edge_eV": 0.35, "share_on_the_guest": 0.53}, "atoms_within_3.6_Å_of_the_guest_xyz": "C 0.06 -0.67 1.93; Si 1.53 -1.42 -0.78; O -2.04 0.79 0.52; N 1.74 0.02 -1.74; H -0.71 -1.45 1.99; H 1.02 -1.13 2.16; Si -0.26 0.72 3.13; Si -3.23 -0.13 -0.18; O 2.83 -1.59 0.15; O 1.08 -2.69 -1.64; O 0.61 2.02 2.67; O 2.58 2.22 -0.16; Si 3.04 1.15 -1.31"}}}, "+2": {"mean_from_its_crystal_eV": {"r²SCAN": 5.36, "r²SCAN+rVV10": 5.31, "PBEsol": 5.21}, "mean_from_the_free_atom_eV": {"r²SCAN": -0.31, "r²SCAN+rVV10": -0.8, "PBEsol": -1.2, "HSE06": -0.01, "DD-PBE0": 0.0}, "r²SCAN_lowest_sites": {"cell 1": {"from_its_crystal_eV": 6.38, "charge_correction_in_that_eV": 1.19, "film's_bonds_changed": {"broken": {"Si–C": 2}, "made": {"Si–O": 1}}, "neighbours_Å": "C 2.07, C 2.15, Si 2.21, N 2.35, O 2.42", "guest's_Bader_charge_e": -0.14, "cell's_moment_μB": 0, "lowest_empty_level": {"over_the_film's_valence_edge_eV": 0.23, "share_on_the_guest": 0.39}, "atoms_within_3.6_Å_of_the_guest_xyz": "C 1.69 -0.35 1.15; C 0.11 1.81 -1.14; Si 1.52 -0.79 -1.40; N -2.21 0.30 -0.74; O -0.78 1.85 1.34; H 1.36 -1.24 1.71; H -2.37 -0.45 -1.41; H 2.65 -0.61 0.68; Si 0.30 2.76 0.47; Si -1.71 1.79 -1.64; O 2.59 0.40 -1.72; O 0.84 -1.28 -2.77; Si 2.04 1.13 2.25; Si -3.46 0.04 0.56; C 1.90 2.70 1.31"}, "cell 2": {"from_its_crystal_eV": 4.3, "charge_correction_in_that_eV": 1.21, "film's_bonds_changed": {"broken": {"Si–C": 2}, "made": {"Si–O": 2, "C–C": 1}}, "neighbours_Å": "C 2.04, Si 2.26, O 2.29, Si 2.35, N 2.49", "guest's_Bader_charge_e": -0.61, "cell's_moment_μB": 0, "lowest_empty_level": {"over_the_film's_valence_edge_eV": 1.85, "share_on_the_guest": 0.25}, "atoms_within_3.6_Å_of_the_guest_xyz": "C -0.54 0.86 -1.76; Si -0.16 2.25 0.16; O -0.10 -0.98 2.06; Si -0.92 -1.93 0.98; N 0.13 -2.47 -0.28; H 2.40 -1.18 -0.45; O 2.53 1.14 -0.36; C 0.21 2.31 -1.64; O 2.09 0.56 2.20; Si 0.42 0.12 -3.17; Si 2.46 1.72 1.14; Si -0.45 -2.54 -1.94; Si 0.89 -0.13 3.12; Si -2.42 0.97 -1.95; Si 2.03 1.82 -1.78; N -2.61 -1.89 0.74; O 1.22 2.99 0.95; O -1.96 -1.96 -1.93; O -1.49 2.99 0.69; N 0.51 -1.61 -3.03; O 1.98 0.64 -2.88; O -3.39 -0.04 -1.13"}, "cell 3": {"from_its_crystal_eV": 5.4, "charge_correction_in_that_eV": 1.25, "film's_bonds_changed": {"broken": {"Si–C": 1}}, "neighbours_Å": "O 2.08, C 2.10, N 2.15, Si 2.36", "guest's_Bader_charge_e": 0.26, "cell's_moment_μB": 0, "lowest_empty_level": {"over_the_film's_valence_edge_eV": -0.35, "share_on_the_guest": 0.44}, "atoms_within_3.6_Å_of_the_guest_xyz": "O -1.91 0.45 0.71; C 0.27 -0.70 1.96; N 1.67 -0.14 -1.35; Si 1.58 -1.66 -0.54; H -0.38 -1.58 1.98; H 1.31 -1.02 2.08; Si -3.20 -0.42 0.06; O 2.61 2.00 0.19; O 2.81 -1.77 0.48; Si -0.15 0.55 3.31; Si 3.08 0.96 -0.97; O 1.08 -2.90 -1.36; Si 1.23 -0.05 -3.21; O 0.66 1.90 2.94"}}}}, "charges_with_no_value": {"+3": "In r²SCAN a hole lies in the film, or in a new bond between its anions, in most or all of the cells."}, "doubts": ["Some of these results are doubtful; see the notes after them."], "notes_on_the_results": {"doubts": ["At charge −1 in cell 1, in PBEsol, a hole lies in the film, or in a new bond between its anions.", "At charge −1 in cell 1, in r²SCAN, r²SCAN+rVV10, HSE06 and DD-PBE0, much of the spin lies in the film, away from the guest.", "At charge +1 in cell 2, in r²SCAN, r²SCAN+rVV10, PBEsol, HSE06 and DD-PBE0, much of the spin lies in the film, away from the guest."]}, "run_times": ["the guest's starting places, by geometry alone, 3 runs: 10 to 11 s each on 4 vCPUs (AMD EPYC 9755).", "relaxations with a learned potential, and not DFT, 30 runs (123 atoms): 5 to 27 s each on one shared H100.", "relaxations at each charge, in r²SCAN at the searches' cutoff, in our DFT code, 3 runs (123 atoms): 147 to 179 s each on one H100.", "single points in r²SCAN, then r²SCAN+rVV10, then PBEsol, with the search for lower states, in our DFT code, 15 runs (122 to 123 atoms): 45 to 402 s each on 8 vCPUs (AMD EPYC, AMD EPYC 9755).", "single points in HSE06, then DD-PBE0, with the search for lower states, in our DFT code, 3 runs (122 atoms): 16 to 19 s each on one H200.", "relaxations of the film with the guest taken out, in r²SCAN at the searches' cutoff, in our DFT code, 3 runs (122 atoms): 236 to 288 s each on 4 vCPUs (AMD EPYC 9755).", "single points in r²SCAN, with the search for lower states, in our DFT code, 2 runs (122 atoms): 57 to 428 s each on 8 vCPUs (AMD EPYC 9755).", "single points in HSE06, then DD-PBE0, with the search for lower states, in our DFT code, 12 runs (123 atoms): 26 to 49 s each on one H100.", "relaxations at each charge, in r²SCAN at the searches' cutoff, in our DFT code, 4 runs (123 atoms): 108 to 195 s each on 4 vCPUs (AMD EPYC 9755).", "the free atom in r²SCAN, in our DFT code (1 atoms): 597 s on 8 vCPUs (Intel Xeon).", "the free atom in r²SCAN+rVV10, in our DFT code (1 atoms): 1,055 s on 8 vCPUs (Intel Xeon).", "the free atom in PBEsol, in our DFT code (1 atoms): 42 s on 8 vCPUs (AMD EPYC).", "the free atom in HSE06, in our DFT code (1 atoms): 280 s on 8 vCPUs (Intel Xeon).", "the free atom in DD-PBE0, in our DFT code (1 atoms): 153 s on 8 vCPUs (AMD EPYC 9755).", "the guest's own crystal, relaxed in r²SCAN, in our DFT code (1 atoms): 18 s on 8 vCPUs (Intel Xeon).", "the guest's own crystal, relaxed in r²SCAN+rVV10, in our DFT code (1 atoms): 19 s on 8 vCPUs (Intel Xeon).", "the guest's own crystal, relaxed in PBEsol, in our DFT code (1 atoms): 13 s on 8 vCPUs (Intel Xeon)."]}